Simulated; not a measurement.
{"title": "First ligand exchange, on hydroxylated α-Al₂O₃(0001), with 15.3 bridging OH per nm²: Hf(OtBu)₄ binds at O–H and loses OtBu as tBuOH", "sort": "first ligand exchange", "process": "Steps of this sort occur in a precursor's half-cycle of atomic layer deposition. These molecules and this surface are one of many combinations that were calculated for comparison, and need not be a working process.", "equation": "O–H* + Hf(OtBu)₄ → O–Hf(OtBu)₃* + tBuOH", "notation": "A star marks what is bound to the surface. OtBu is tert-butoxo.", "surface": "hydroxylated α-Al₂O₃(0001), with 15.3 bridging OH per nm²", "molecules": ["Hf(OtBu)₄, tetrakis(tert-butoxo)hafnium", "tBuOH, tert-butanol"], "series": [{"series": "on several surfaces: Hf(OtBu)₄ binds at X–H and loses OtBu as tBuOH", "what_changes": "the surface", "here": "hydroxylated α-Al₂O₃(0001), with 15.3 bridging OH per nm²"}, {"series": "on hydroxylated α-Al₂O₃(0001), with 15.3 bridging OH per nm²: M(OtBu)₄ binds at O–H and loses OtBu as tBuOH", "what_changes": "the central atom M", "here": "Hf"}, {"series": "on hydroxylated α-Al₂O₃(0001), with 15.3 bridging OH per nm²: HfL₄ binds at O–H and loses L as HL", "what_changes": "the ligand L", "here": "OtBu"}], "method": {"slab": "The slab was cut from the bulk crystal, with 4 Al–O₃–Al layers, of which the lowest is held. Each outer Al was replaced by three H. Its back is bare and relaxed. The cell has r²SCAN+rVV10's own lattice constants. For this record DFT relaxed all but the 35 held atoms of the slab's 154 (Al₄₉H₂₁O₈₄), in a periodic cell of 12.58 by 12.58 Å at 120° (1.37 nm²) that is 30 Å high.", "dft": "Plane-wave PAW DFT in our DFT code, with a cutoff of 540 eV (around which the plane waves fade out), the Γ point alone, Gaussian smearing of 0.01 eV and a dipole correction. Each gas is one molecule in a box, at the same cutoff. Structures were converged on r²SCAN+rVV10's own forces, to 0.03 eV/Å unless a doubt says otherwise, by our optimiser, in which a learned potential only chooses the next point. Each energy is then a single point with a search for lower electronic states, magnetic ones included. The values in HSE06-D3(BJ), rev-vdW-DF2, RPBE and ωB97M-V are such single points on r²SCAN+rVV10's structures, and not those methods' own minima or saddles. RPBE has no dispersion term, so can put a state that dispersion binds, as it does a large adsorbed molecule, far too high.", "search": "Paths were searched with the potential PET-MAD (PET-MAD-S 1.6, learned from r²SCAN without spin), with D3(BJ) added. From 28 choices of reacting atoms it relaxed 220 poses with the bonds half made, tried to climb from 32 of them to saddles, and drove the bonds from 20 other starts, and found 27 paths, repeats included. The choices were of these sorts: at an OH bonded to two Al, with that group's own hydrogen; at an OH bonded to two Al, with the proton of a neighbour, an OH bonded to two Al; at an OH bonded to two Al, with that group's own hydrogen, from a start that also touches an OH bonded to two Al. A second learned potential made 192 further searches for saddles and relaxed 200 poses of the adsorbed gas. 4 of the lowest paths were then tried in DFT. The record gives one that runs downhill from the gas if there is one, and otherwise the lowest, preferring those without side reactions. Each saddle has a negative curvature in DFT, and was followed down on both sides. A lower path, or another reaction altogether, may exist. Any barrier between the gas and the path's start wasn't searched for in DFT.", "zero_point_terms": "They are harmonic, from the vibrations of 14 atoms at and around the reacting bonds, with all the others held. Each is for r²SCAN+rVV10's own states, and needn't suit a method whose value is between others. None is given for a value whose free molecule isn't wholly among those atoms.", "warnings": "The optimiser's points go through the program's interface for dynamics, which can warn of a trajectory's energy whenever the search jumps to an unrelated structure. A real change of electronic state at a given structure shows against its single point, and is then listed as a doubt."}, "known_errors": ["This sort of step missed our check against measurements. Against 4 measured apparent activation energies, of silanes with silica's OH and of water with Al–CH₃, with zero-point terms added, r²SCAN+rVV10 was off by 0.27 eV on average (31% of their mean size), and too low in 2. On the same structures the error was 0.26 eV (30%) in HSE06-D3(BJ), 0.28 eV (33%) in rev-vdW-DF2, 0.48 eV (56%) in RPBE. Of 5 differences over 0.3 eV between those cases, r²SCAN+rVV10 had the right sign in 3, and was off by 0.45 eV (55%) on average. One reference was measured in supercritical CO₂, and one is our slope through two measured rates. No barrier of a metal precursor, or on a nitride, was checked. As a rough test of energies, one molecule's ligand exchanges in r²SCAN+rVV10 released this share of a whole cycle's measured heat, which includes the film's condensation: 72% for Al₂O₃.", "In 97 random steps of this kind, searched with one potential, a second search with twice the tries found a path more than 0.1 eV lower, or one with no barrier, in 16, where barriers averaged 0.9 eV. Three slower ones hadn't ended, and neither search can find a mechanism that wasn't among its routes.", "On our structures, mostly of non-metals, VASP's single points repeated 133 of r²SCAN+rVV10's barriers to 0.008 eV on average (1% of their mean size), and 159 reaction energies to 0.012 eV (1%). A finer k-mesh moved such values by under 0.01 eV on average (under 1%), and by 0.17 eV at most.", "Energies are electronic ones, extrapolated to no smearing, with no zero-point, thermal or entropy terms and no spin–orbit coupling. They hold for this slab and coverage, and the slab's size wasn't varied for this case."], "doubts": ["Some of these results are doubtful; see the notes after them."], "reacting_bonds": {"site_and_mechanism": "at an OH bonded to two Al, with the proton of a neighbour, an OH bonded to two Al", "bonds_to_form": ["H144–O174", "Hf155–O128"], "bonds_to_break": ["O124–H144"], "pairs_that_the_search_drew_together": ["H151–O124"], "bonds_free_to_break_or_stay": ["Hf155–O174", "O128–H151"]}, "outcome": "One saddle was found on the path. The path's largest rise is from the path's end to the products apart.", "values": [{"quantity": "barrier", "definition": "The energy of the saddle less that of the path's start.", "eV": {"r²SCAN+rVV10": 0.4, "HSE06-D3(BJ)": 0.45, "rev-vdW-DF2": 0.34, "RPBE": 0.53, "ωB97M-V": 0.5}, "agreement": "The slab's 4 methods with dispersion span 0.16 eV, or 40% of r²SCAN+rVV10's value.", "zero_point_term_to_add_eV": {"r²SCAN+rVV10": -0.11}}, {"quantity": "saddle's energy from the gas", "definition": "The energy of the saddle less that of the reactants apart. It's negative where the saddle lies below the gas's level.", "eV": {"r²SCAN+rVV10": -1.39, "HSE06-D3(BJ)": -1.47, "rev-vdW-DF2": -1.11, "RPBE": 2.53, "ωB97M-V": -1.53}, "agreement": "The slab's 4 methods with dispersion agree on the sign, and span 0.42 eV, or 30% of r²SCAN+rVV10's value. RPBE, without dispersion, has the opposite sign to r²SCAN+rVV10."}, {"quantity": "reverse barrier", "definition": "The energy of the saddle less that of the path's end.", "eV": {"r²SCAN+rVV10": 0.61, "HSE06-D3(BJ)": 0.64, "rev-vdW-DF2": 0.53, "RPBE": 0.56, "ωB97M-V": 0.67}, "agreement": "The slab's 4 methods with dispersion span 0.14 eV, or 23% of r²SCAN+rVV10's value.", "zero_point_term_to_add_eV": {"r²SCAN+rVV10": -0.14}}, {"quantity": "largest rise", "definition": "Each method's own largest rise from one state to a later one, between the reactants and the products, among the states that it calculated. In r²SCAN+rVV10 it's from the path's end to the products apart.", "eV": {"r²SCAN+rVV10": 0.53, "HSE06-D3(BJ)": 0.45, "rev-vdW-DF2": 0.46, "RPBE": 2.53, "ωB97M-V": 0.54}, "agreement": "The slab's 4 methods with dispersion span 0.09 eV, or 17% of r²SCAN+rVV10's value."}, {"quantity": "adsorption energy", "definition": "The energy of the path's start less that of the reactants apart. It's negative where the gas binds, before it reacts. Only places near the reacting sites were searched.", "eV": {"r²SCAN+rVV10": -1.79, "HSE06-D3(BJ)": -1.92, "rev-vdW-DF2": -1.45, "RPBE": 2.0, "ωB97M-V": -2.02}, "agreement": "The slab's 4 methods with dispersion agree on the sign, and span 0.57 eV, or 32% of r²SCAN+rVV10's value. RPBE, without dispersion, has the opposite sign to r²SCAN+rVV10."}, {"quantity": "reaction energy", "definition": "The energy of the products apart less that of the reactants apart. It's negative where the step releases energy. The surface after was relaxed from this path's end, and may not be in its lowest form.", "eV": {"r²SCAN+rVV10": -1.48, "HSE06-D3(BJ)": -1.66, "rev-vdW-DF2": -1.18, "RPBE": 0.89, "ωB97M-V": -1.65}, "agreement": "The slab's 4 methods with dispersion agree on the sign, and span 0.48 eV, or 32% of r²SCAN+rVV10's value. RPBE, without dispersion, has the opposite sign to r²SCAN+rVV10."}, {"quantity": "reaction energy to the lowest product found", "definition": "The same equation's energy, to the lowest product of a separate search over sites and conformers, which a learned potential proposed and DFT relaxed. No path to that product was calculated. This case's series take this value. Its route or site, before it relaxed: at an OH bonded to two Al, with that group's own hydrogen, from a start that also touches an OH bonded to two Al. In it O114 is bonded to H135, Al110, Al100 and Hf155; O121 is bonded to Al107, Al100 and Hf155; Hf155 is bonded to O188, O160, O202, O121, O128 and O114.", "eV": {"r²SCAN+rVV10": -1.93, "HSE06-D3(BJ)": -2.13, "rev-vdW-DF2": -1.62, "RPBE": 0.52, "ωB97M-V": -2.13}, "agreement": "The slab's 4 methods with dispersion agree on the sign, and span 0.51 eV, or 26% of r²SCAN+rVV10's value. RPBE, without dispersion, has the opposite sign to r²SCAN+rVV10."}, {"quantity": "reaction energy before anything leaves", "definition": "The energy of the path's end less that of the reactants apart.", "eV": {"r²SCAN+rVV10": -2.0, "HSE06-D3(BJ)": -2.12, "rev-vdW-DF2": -1.64, "RPBE": 1.97, "ωB97M-V": -2.2}, "agreement": "The slab's 4 methods with dispersion agree on the sign, and span 0.56 eV, or 28% of r²SCAN+rVV10's value. RPBE, without dispersion, has the opposite sign to r²SCAN+rVV10."}, {"quantity": "desorption energy of what leaves", "definition": "The energy of the products apart less that of the path's end. It includes the surface's relaxation afterwards, and no barrier to it was searched for.", "eV": {"r²SCAN+rVV10": 0.53, "HSE06-D3(BJ)": 0.45, "rev-vdW-DF2": 0.46, "RPBE": -1.08, "ωB97M-V": 0.54}, "agreement": "The slab's 4 methods with dispersion agree on the sign, and span 0.09 eV, or 17% of r²SCAN+rVV10's value. RPBE, without dispersion, has the opposite sign to r²SCAN+rVV10."}], "rate_constants": {"about": "log₁₀ of rates in s⁻¹ over one saddle at one site, by harmonic transition-state theory. Each takes its method's energies, and r²SCAN+rVV10's quantum vibrations of the atoms that the zero-point terms cover, with those under 50 cm⁻¹ raised to that. The spread is that of the methods with dispersion. It isn't the whole error, since tunnelling, other paths, anharmonic motion and the other atoms' entropy are left out. None is given where a barrier is too low for the theory, or from a molecule that the method binds by under 3kT. They haven't been checked against measurements, and aren't rates of growth or etching.", "tables": [{"of": "From the path's start over the saddle. The molecule can desorb instead, so this doesn't rank gases by how readily they react. Another stretch of the step rises by more than this barrier, so the whole step can be slower.", "rates": [{"celsius": 100, "log10_per_second": {"r²SCAN+rVV10": 8.8, "HSE06-D3(BJ)": 8.1, "rev-vdW-DF2": 9.6, "RPBE": null, "ωB97M-V": 7.5}, "spread_in_decades": 2.1}, {"celsius": 200, "log10_per_second": {"r²SCAN+rVV10": 9.6, "HSE06-D3(BJ)": 9.1, "rev-vdW-DF2": 10.3, "RPBE": null, "ωB97M-V": 8.6}, "spread_in_decades": 1.7}, {"celsius": 300, "log10_per_second": {"r²SCAN+rVV10": 10.2, "HSE06-D3(BJ)": 9.8, "rev-vdW-DF2": 10.7, "RPBE": null, "ωB97M-V": 9.4}, "spread_in_decades": 1.3}, {"celsius": 400, "log10_per_second": {"r²SCAN+rVV10": 10.6, "HSE06-D3(BJ)": 10.2, "rev-vdW-DF2": 11.0, "RPBE": null, "ωB97M-V": 9.9}, "spread_in_decades": 1.1}]}, {"of": "Backwards from the path's end over the saddle. The molecule can desorb instead, so this doesn't rank gases by how readily they react.", "rates": [{"celsius": 100, "log10_per_second": {"r²SCAN+rVV10": 6.5, "HSE06-D3(BJ)": 6.1, "rev-vdW-DF2": 7.6, "RPBE": null, "ωB97M-V": 5.7}, "spread_in_decades": 1.9}, {"celsius": 200, "log10_per_second": {"r²SCAN+rVV10": 7.9, "HSE06-D3(BJ)": 7.6, "rev-vdW-DF2": 8.8, "RPBE": null, "ωB97M-V": 7.3}, "spread_in_decades": 1.5}, {"celsius": 300, "log10_per_second": {"r²SCAN+rVV10": 8.9, "HSE06-D3(BJ)": 8.6, "rev-vdW-DF2": 9.6, "RPBE": null, "ωB97M-V": 8.4}, "spread_in_decades": 1.2}, {"celsius": 400, "log10_per_second": {"r²SCAN+rVV10": 9.6, "HSE06-D3(BJ)": 9.3, "rev-vdW-DF2": 10.2, "RPBE": null, "ωB97M-V": 9.2}, "spread_in_decades": 1.0}]}]}, "states": {"about": "All of these are r²SCAN+rVV10's, unless a key names another method. An atom's number is its place in the cell, and a bonded neighbour is any atom within about 1.3 times the sum of the covalent radii, which at a saddle can be a mere contact. Energies count from the surface before the step, with any arriving gas far away. An imaginary wavenumber is from DFT's curvature along a direction that the optimiser's model gave, so its size is a lower limit. Stiff vibrations are the harmonic ones above 1300 cm⁻¹, of the atoms around the reacting bonds alone. A slab's gap and edges are those of the whole thin slab at its k-points, surface states and underside included, so they aren't the material's own. Where a molecule has no bound empty level, its LUMO is a state of its box. The dipole is the whole cell's, and is positive where its positive end is on top.", "in_order": [{"state": "the surface before the step", "is": "a minimum", "lengths_Å": {"O124–H144": 0.96, "H151–O124": 2.08, "O128–H151": 0.97}, "stiff_vibrations_per_cm": [3614, 3895], "bonded_neighbours_Å": {"O124": "H144 0.96, Al110 1.82, Al103 1.93", "O128": "H151 0.97, Al109 1.82, Al100 1.93", "H144": "O124 0.96", "H151": "O128 0.97"}, "bader_charges_e": {"O124": -1.44, "O128": -1.5, "H144": 0.57, "H151": 0.62}, "gap_eV": {"r²SCAN+rVV10": 5.0, "HSE06-D3(BJ)": 5.69}, "band_edges_from_the_vacuum_eV": {"r²SCAN+rVV10": {"highest_filled": -5.57, "lowest_empty": -0.57}, "HSE06-D3(BJ)": {"highest_filled": -6.32, "lowest_empty": -0.63}}, "dipole_e_Å": 0.84}, {"state": "the arriving gas", "is": "a molecule of HfC₁₆H₃₆O₄", "lengths_Å": {"Hf155–O174": 1.92}, "bonded_neighbours_Å": {"Hf155": "O160 1.92, O188 1.92, O202 1.92, O174 1.92", "O174": "C171 1.41, Hf155 1.92"}, "bader_charges_e": {"Hf155": 2.64, "O174": -1.27}, "homo_lumo_gap_eV": {"r²SCAN+rVV10": 5.77, "HSE06-D3(BJ)": 6.29}}, {"state": "the path's start", "is": "a minimum", "energy_eV": -1.79, "lengths_Å": {"H144–O174": 2.55, "Hf155–O128": 2.14, "O124–H144": 0.96, "H151–O124": 2.05, "Hf155–O174": 1.97, "O128–H151": 0.99}, "stiff_vibrations_per_cm": [3261, 3850], "bonded_neighbours_Å": {"O124": "H144 0.96, Al110 1.82, Al103 1.92", "O128": "H151 0.99, Al109 1.93, Al100 2.27, Hf155 2.14", "H144": "O124 0.96", "H151": "O128 0.99", "Hf155": "O174 1.97, O188 1.97, O160 2.06, O202 2.06, O128 2.14", "O174": "C171 1.42, Hf155 1.97"}, "bader_charges_e": {"O124": -1.45, "O128": -1.44, "H144": 0.58, "H151": 0.64, "Hf155": 2.7, "O174": -1.25, "sum over the atoms from the gas": -0.03}, "gap_eV": {"r²SCAN+rVV10": 4.93, "HSE06-D3(BJ)": 5.64}, "dipole_e_Å": 0.58}, {"state": "the saddle", "is": "a saddle", "energy_eV": -1.39, "lengths_Å": {"H144–O174": 2.06, "Hf155–O128": 2.07, "O124–H144": 0.97, "H151–O124": 1.22, "Hf155–O174": 2.0, "O128–H151": 1.3}, "angles_deg": {"O124–H144–O174": 143, "Hf155–O174–H144": 98, "O174–Hf155–O128": 103, "H151–O128–Hf155": 100}, "imaginary_wavenumber_per_cm": 962, "stiff_vibrations_per_cm": [1317, 1679, 3612], "bonded_neighbours_Å": {"O124": "H144 0.97, H151 1.22, Al110 1.89, Al103 2.17", "O128": "Al109 1.92, Al100 2.13, Hf155 2.07", "H144": "O124 0.97", "H151": "O124 1.22", "Hf155": "O188 1.99, O174 2.00, O202 2.05, O160 2.06, O128 2.07", "O174": "C171 1.42, Hf155 2.00"}, "bader_charges_e": {"O124": -1.39, "O128": -1.48, "H144": 0.61, "H151": 0.63, "Hf155": 2.69, "O174": -1.25}, "gap_eV": {"r²SCAN+rVV10": 4.83, "HSE06-D3(BJ)": 5.56}, "dipole_e_Å": 0.53}, {"state": "the path's end", "is": "a minimum", "energy_eV": -2.0, "lengths_Å": {"H144–O174": 1.03, "Hf155–O128": 1.95, "O124–H144": 1.52, "H151–O124": 0.98, "Hf155–O174": 2.29, "O128–H151": 2.31}, "stiff_vibrations_per_cm": [1579, 2620, 3479], "bonded_neighbours_Å": {"O124": "H151 0.98, Al110 1.85, Al103 1.96", "O128": "Al109 1.85, Al100 2.05, Hf155 1.95", "H144": "O174 1.03", "H151": "O124 0.98", "Hf155": "O128 1.95, O188 1.97, O202 2.00, O160 2.03, O174 2.29", "O174": "H144 1.03, C171 1.46, Hf155 2.29"}, "bader_charges_e": {"O124": -1.47, "O128": -1.48, "H144": 0.64, "H151": 0.62, "Hf155": 2.66, "O174": -1.23}, "gap_eV": {"r²SCAN+rVV10": 4.97, "HSE06-D3(BJ)": 5.62}, "dipole_e_Å": 0.88}, {"state": "the surface after the step", "is": "a minimum", "lengths_Å": {"Hf155–O128": 2.03, "H151–O124": 0.96, "O128–H151": 2.19}, "stiff_vibrations_per_cm": [3758], "bonded_neighbours_Å": {"O124": "H151 0.96, Al110 1.81, Al103 1.88", "O128": "Al109 1.80, Al100 1.92, Hf155 2.03", "H151": "O124 0.96", "Hf155": "O202 1.94, O188 1.95, O160 2.00, O128 2.03, O123 2.36, O116 2.50"}, "bader_charges_e": {"O124": -1.47, "O128": -1.56, "H151": 0.59, "Hf155": 2.69}, "gap_eV": {"r²SCAN+rVV10": 5.1, "HSE06-D3(BJ)": 5.82}, "band_edges_from_the_vacuum_eV": {"r²SCAN+rVV10": {"highest_filled": -5.9, "lowest_empty": -0.8}, "HSE06-D3(BJ)": {"highest_filled": -6.68, "lowest_empty": -0.86}}, "dipole_e_Å": 0.49, "other_bonds_since_the_reactants": "O116–Hf155 and O123–Hf155 formed"}, {"state": "the leaving gas", "is": "a molecule of C₄H₁₀O", "lengths_Å": {"H144–O174": 0.96}, "stiff_vibrations_per_cm": [1331, 3796], "bonded_neighbours_Å": {"H144": "O174 0.96", "O174": "H144 0.96, C171 1.44"}, "bader_charges_e": {"H144": 0.55, "O174": -1.11}, "homo_lumo_gap_eV": {"r²SCAN+rVV10": 6.23, "HSE06-D3(BJ)": 6.82}}]}, "structures": {"about": "Positions in Å of the reacting groups and the atoms that hold them, with the vacuum along +z. The slab is periodic in its plane, so two bonded atoms may be printed a cell apart. The minima and saddles are r²SCAN+rVV10's.", "the path's start": "Al100 1.73 5.20 11.35; Al103 5.40 8.29 11.40; Al109 3.61 3.10 11.72; Al110 2.69 7.78 11.74; O124 4.23 7.30 12.56; O128 3.34 4.64 12.84; H144 4.37 7.45 13.50; H151 4.07 5.26 12.61; Hf155 3.34 4.59 14.98; C156 6.44 2.12 15.63; C157 6.32 3.62 15.92; C158 7.69 4.27 15.70; C159 5.87 3.84 17.36; O160 5.36 4.18 15.03; H161 7.11 1.64 16.35; H162 5.46 1.66 15.69; H163 6.84 1.98 14.63; H164 8.03 4.07 14.68; H165 8.42 3.87 16.40; H166 7.64 5.35 15.84; H167 5.82 4.91 17.59; H168 6.56 3.37 18.07; H169 4.88 3.41 17.52; C170 5.77 7.51 16.04; C171 4.27 7.50 16.34; C172 3.65 8.80 15.83; C173 4.04 7.40 17.85; O174 3.66 6.39 15.71; H175 5.97 7.50 14.97; H176 6.25 8.39 16.48; H177 6.24 6.62 16.47; H178 4.21 9.66 16.20; H179 3.64 8.84 14.74; H180 2.61 8.90 16.16; H181 4.54 8.23 18.37; H182 2.97 7.45 18.07; H183 4.43 6.46 18.24; C184 0.93 1.65 15.92; C185 2.40 1.70 16.36; C186 2.50 1.83 17.87; C187 3.10 0.40 15.93; O188 3.03 2.81 15.74; H189 0.43 0.79 16.36; H190 0.42 2.56 16.24; H191 0.85 1.59 14.83; H192 2.06 2.77 18.21; H193 3.54 1.80 18.19; H194 1.97 1.01 18.36; H195 2.51 -0.46 16.25; H196 3.24 0.34 14.85; H197 4.08 0.32 16.39; C198 -1.02 4.96 15.63; C199 0.35 5.58 15.91; C200 0.76 5.29 17.35; C201 0.26 7.09 15.68; O202 1.33 5.03 15.02; H203 -1.75 5.33 16.34; H204 -1.36 5.22 14.62; H205 -0.99 3.87 15.73; H206 0.09 5.78 18.05; H207 1.77 5.66 17.53; H208 0.73 4.22 17.55; H209 -0.42 7.55 16.39; H210 -0.10 7.29 14.67; H211 1.25 7.53 15.79", "the saddle": "Al100 1.73 5.19 11.39; Al103 5.43 8.28 11.33; Al109 3.61 3.18 11.74; Al110 2.64 7.79 11.70; O124 4.14 7.08 12.61; O128 3.29 4.76 12.78; H144 4.21 7.26 13.56; H151 3.89 5.90 12.61; Hf155 3.32 4.62 14.84; C156 6.38 2.19 15.69; C157 6.29 3.70 15.95; C158 7.67 4.32 15.71; C159 5.83 3.96 17.38; O160 5.34 4.27 15.04; H161 7.04 1.71 16.41; H162 5.39 1.75 15.76; H163 6.77 2.02 14.69; H164 8.00 4.09 14.70; H165 8.39 3.91 16.42; H166 7.64 5.40 15.84; H167 5.87 5.03 17.61; H168 6.47 3.44 18.10; H169 4.81 3.61 17.52; C170 5.74 7.57 15.98; C171 4.23 7.57 16.17; C172 3.67 8.91 15.70; C173 3.88 7.38 17.65; O174 3.65 6.52 15.41; H175 6.01 7.62 14.92; H176 6.20 8.41 16.50; H177 6.17 6.65 16.37; H178 4.17 9.73 16.22; H179 3.80 9.06 14.63; H180 2.60 8.99 15.90; H181 4.38 8.13 18.26; H182 2.81 7.47 17.81; H183 4.20 6.39 17.99; C184 0.94 1.65 15.84; C185 2.43 1.69 16.19; C186 2.61 1.88 17.70; C187 3.08 0.36 15.79; O188 3.05 2.76 15.49; H189 0.43 0.84 16.37; H190 0.47 2.60 16.11; H191 0.79 1.51 14.77; H192 2.22 2.85 18.02; H193 3.67 1.83 17.96; H194 2.08 1.10 18.24; H195 2.48 -0.48 16.16; H196 3.19 0.26 14.71; H197 4.08 0.27 16.22; C198 -1.03 4.97 15.65; C199 0.35 5.56 15.95; C200 0.74 5.24 17.39; C201 0.29 7.08 15.75; O202 1.32 5.02 15.06; H203 -1.77 5.36 16.35; H204 -1.35 5.24 14.64; H205 -1.02 3.88 15.74; H206 0.08 5.75 18.10; H207 1.76 5.55 17.59; H208 0.65 4.17 17.58; H209 -0.40 7.54 16.46; H210 -0.06 7.30 14.74; H211 1.28 7.50 15.88", "the path's end": "Al100 1.77 5.17 11.44; Al103 5.41 8.32 11.37; Al109 3.57 3.13 11.74; Al110 2.69 7.78 11.71; O124 4.25 7.32 12.59; O128 3.16 4.56 12.82; H144 3.91 7.13 14.06; H151 4.53 6.39 12.48; Hf155 3.28 4.54 14.77; C156 6.32 2.35 15.78; C157 6.26 3.86 16.03; C158 7.62 4.47 15.69; C159 5.93 4.14 17.50; O160 5.25 4.45 15.20; H161 7.01 1.87 16.48; H162 5.33 1.92 15.89; H163 6.69 2.16 14.77; H164 7.88 4.24 14.66; H165 8.39 4.03 16.33; H166 7.63 5.55 15.84; H167 5.99 5.21 17.72; H168 6.63 3.62 18.16; H169 4.92 3.79 17.73; C170 5.69 7.72 15.84; C171 4.17 7.72 15.97; C172 3.60 9.10 15.71; C173 3.75 7.21 17.34; O174 3.61 6.80 14.98; H175 5.99 7.89 14.80; H176 6.12 8.49 16.47; H177 6.08 6.75 16.13; H178 3.97 9.80 16.46; H179 3.90 9.47 14.72; H180 2.51 9.09 15.74; H181 4.28 7.77 18.11; H182 2.68 7.34 17.50; H183 4.00 6.16 17.46; C184 0.98 1.56 15.84; C185 2.48 1.63 16.11; C186 2.73 1.94 17.59; C187 3.13 0.28 15.77; O188 3.05 2.66 15.31; H189 0.51 0.78 16.43; H190 0.53 2.52 16.09; H191 0.77 1.38 14.78; H192 2.34 2.93 17.84; H193 3.80 1.92 17.80; H194 2.24 1.20 18.23; H195 2.58 -0.53 16.23; H196 3.19 0.12 14.69; H197 4.16 0.24 16.14; C198 -0.98 4.89 15.61; C199 0.32 5.54 16.07; C200 0.56 5.20 17.54; C201 0.20 7.05 15.87; O202 1.41 5.05 15.29; H203 -1.80 5.20 16.26; H204 -1.23 5.20 14.59; H205 -0.92 3.80 15.65; H206 -0.21 5.66 18.17; H207 1.54 5.56 17.87; H208 0.52 4.12 17.69; H209 -0.62 7.45 16.46; H210 0.00 7.27 14.82; H211 1.13 7.55 16.15"}, "notes_on_the_results": {"doubts": ["In the saddle the molecule comes within 2.8 Å of its periodic image, so the values are those of a crowded layer."]}, "run_times": ["search for the step's paths with the learned potential PET-MAD and D3(BJ) (211 atoms): 8,193 s on 16 vCPUs (Intel Xeon).", "first guesses at the step's saddles with the learned potential PET-MAD and D3(BJ) (211 atoms): 1,911 s on 16 vCPUs (AMD EPYC).", "searches for saddles and their ends with a learned potential, and not DFT, 3 runs (211 atoms): 42 to 474 s each on one shared H100.", "turning groups about their bonds, with no energies: 6 s on 4 vCPUs (AMD EPYC).", "relaxations with a learned potential, and not DFT, 2 runs (196 to 211 atoms): 56 to 91 s each on one shared H100.", "checks of the proposed structures with the learned potential PET-MAD and D3(BJ), 2 runs (211 atoms): 145 to 678 s each on 8 vCPUs (AMD EPYC).", "r²SCAN+rVV10 relaxation in our DFT code, with the learned potential PET-MAD choosing the steps, 10 runs (154 to 211 atoms): 61 to 228 s each on 16 vCPUs (AMD EPYC, Intel Xeon).", "r²SCAN+rVV10 single point in our DFT code, with a search for lower electronic states, 13 runs (154 to 211 atoms): 94 to 248 s each on 16 vCPUs (AMD EPYC).", "r²SCAN+rVV10 relaxation of a molecule in our DFT code, with the learned potential PET-MAD choosing the steps (57 atoms): 217 s on 16 vCPUs (AMD EPYC).", "r²SCAN+rVV10 single point of a molecule in our DFT code, with a search for lower electronic states (57 atoms): 122 s on 16 vCPUs (AMD EPYC).", "r²SCAN+rVV10 search for saddles and their ends in our DFT code, with the learned potential PET-MAD choosing the steps (211 atoms): 1,475 s on 16 vCPUs (AMD EPYC).", "search for the lowest product with the learned potential PET-MAD and D3(BJ) (211 atoms): 1,429 s on 16 vCPUs (AMD EPYC).", "r²SCAN+rVV10 relaxation of a molecule in our DFT code, with the learned potential PET-MAD choosing the steps, 2 runs (15 atoms): 38 to 39 s each on 8 vCPUs (AMD EPYC).", "r²SCAN+rVV10 single point of a molecule in our DFT code, with a search for lower electronic states, 2 runs (15 atoms): 43 to 46 s each on 8 vCPUs (AMD EPYC, Intel Xeon).", "rev-vdW-DF2 single point in our DFT code, with a search for lower electronic states, 2 runs (154 to 196 atoms): 62 to 84 s each on 16 vCPUs (AMD EPYC).", "RPBE single point in our DFT code, with a search for lower electronic states, 2 runs (154 to 196 atoms): 27 to 35 s each on 16 vCPUs (AMD EPYC).", "HSE06-D3(BJ) single point in our DFT code, with a search for lower electronic states, 2 runs (154 to 196 atoms): 12 to 14 s each on one H200.", "ωB97M-V single point in our DFT code, with a search for lower electronic states, 2 runs (154 to 196 atoms): 22 to 42 s each on one H200.", "rev-vdW-DF2 single point of a molecule in our DFT code, with a search for lower electronic states (57 atoms): 53 s on 16 vCPUs (AMD EPYC).", "RPBE single point of a molecule in our DFT code, with a search for lower electronic states (57 atoms): 42 s on 16 vCPUs (AMD EPYC).", "HSE06-D3(BJ) single point of a molecule in our DFT code, with a search for lower electronic states (57 atoms): 18 s on one H200.", "ωB97M-V single point of a molecule in our DFT code, with a search for lower electronic states (57 atoms): 28 s on one H200.", "rev-vdW-DF2 single point of a molecule in our DFT code, with a search for lower electronic states (15 atoms): 61 s on 8 vCPUs (Intel Xeon).", "RPBE single point of a molecule in our DFT code, with a search for lower electronic states (15 atoms): 16 s on 8 vCPUs (AMD EPYC).", "HSE06-D3(BJ) single point of a molecule in our DFT code, with a search for lower electronic states (15 atoms): 71 s on 8 vCPUs (Intel Xeon).", "ωB97M-V single point of a molecule in our DFT code, with a search for lower electronic states (15 atoms): 157 s on 8 vCPUs (Intel Xeon).", "rev-vdW-DF2 single points on 4 structures in our DFT code, with a search for lower electronic states (211 atoms): 336 s on 16 vCPUs (AMD EPYC).", "RPBE single points on 4 structures in our DFT code, with a search for lower electronic states (211 atoms): 158 s on 16 vCPUs (AMD EPYC).", "HSE06-D3(BJ) single points on 4 structures in our DFT code, with a search for lower electronic states (211 atoms): 75 s on one H200.", "ωB97M-V single points on 4 structures in our DFT code, with a search for lower electronic states (211 atoms): 145 s on one H200.", "r²SCAN+rVV10 force constants by finite differences in our DFT code, 6 runs (57 to 211 atoms): 481 to 1,202 s each on 16 vCPUs (AMD EPYC).", "r²SCAN+rVV10 force constants by finite differences in our DFT code (15 atoms): 164 s on 8 vCPUs (Intel Xeon)."]}